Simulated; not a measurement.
{"formula": "FeTiF6", "space_group": "C2", "property": "band gap", "method": {"name": "HSE06, without phonons or spin–orbit coupling", "program": "dft", "known_error": "In our tests on 44 magnetic insulators of 3d metals, HSE06 missed the measured gap, mostly an edge of absorption, by 0.7 eV on average, and was usually too wide."}, "notes": ["Whether the gap is direct is judged in the zone of the magnetic cell, which is twice as large as the crystal's primitive cell and folds its bands.", "The remaining notes are on the crystal's structure and ground state.", "r²SCAN+U can choose the wrong magnetic order, or give one to a crystal that really has none.", "With a U, an order of the d orbitals can distort a crystal far more than it really does."], "caution": "The crystal's structure or ground state is in some doubt; see the notes after the results.", "values": {"band_gap_eV": 2.32, "gap_type": "direct", "least_direct_gap_eV": 2.32, "sizes_of_the_largest_moments_within_atomic_spheres_μB": {"Fe": 3.5}}, "structure": {"cell": {"a": 4.969, "b": 8.768, "c": 9.358, "beta": 90.26}, "sites": [["Fe", "2a", 0, 0, 0], ["Fe", "2b", 0, 0.3401, 0.5], ["Ti", "4c", 0.008, 0.6717, 0.2507], ["F", "4c", 0.1211, 0.5123, 0.6328], ["F", "4c", 0.1411, 0.8278, 0.135], ["F", "4c", 0.1641, 0.8128, 0.6327], ["F", "4c", 0.1836, 0.1828, 0.6314], ["F", "4c", 0.1865, 0.5256, 0.1341], ["F", "4c", 0.2062, 0.1552, 0.1328]], "relaxed_in": "r²SCAN+U (U = 2.5 eV on Fe and 1.4 eV on Ti)", "starting_structure": "a calculated one from the Alexandria database"}, "ground_state": {"method": "r²SCAN+U", "program": "dft", "energy_above_hull_meV_per_atom": 9, "band_gap_eV": 1.66, "magnetic_order": "antiferromagnetic"}, "notes_on_the_results": {"notes": ["The remaining notes are on the crystal's structure and ground state.", "The crystal's relaxation began in space group P-31c with 16 atoms in the primitive cell, and didn't keep that symmetry.", "The crystal lies 9 meV per atom above another structure of this formula, one from our own calculations in space group P-1."]}, "run_times": {"this_property": ["HSE06 single point with band energies (32 atoms, 16 k-points, bands at 6 k-points, spin-polarised): 4.5 min on 16 vCPUs (AMD EPYC)."]}}